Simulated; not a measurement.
{"step": "HCOOH* → COOH* + H*", "covered_by": "(Cp)*, 4 in the cell, or 2.4 a nm²", "abbreviations": {"Cp": "cyclopentadienyl, C5H5"}, "face": "Mo(321)", "about": "Part of a network of reactions for the thermal atomic layer deposition of Mo on itself. The slab was cut from the crystal at rev-vdW-DF2's lattice (a = 3.149 Å), and is 8.2 Å thick, with its lowest 45% of atoms held. It has narrow (110) terraces, between close-packed steps. In rev-vdW-DF2's tests of this slab with Cl, CO and an adatom, a finer k-mesh than the energies' moved an energy of adsorption by up to 0.02 eV (0.9%), a wider cell (where the site was the same) by 0.010 eV (0.5%), and more held layers by 0.007 eV (0.4%), where the percentages are of those energies' mean size.", "method": "Plane-wave PAW DFT in our DFT code. rev-vdW-DF2 made the structures and vibrations, from starts that learned potentials proposed, and r²SCAN+rVV10, optB88-vdW and RPBE are single points on those structures. optB88-vdW is close kin to rev-vdW-DF2, so their agreement shows little. RPBE has no dispersion, so it binds large fragments too weakly, to the slab and to each other. A star marks what is adsorbed. Energies are electronic, with no zero-point energy unless they say so. PET-MAD ran with D3 dispersion. The slab is Mo99, with its lowest 45 atoms held, in a cell of 1.67 nm² by 25 Å, with a dipole correction. Its k-mesh is 2×2 shifted for structures and 2×2 shifted for energies, which are extrapolated from a Gaussian smearing of 0.2 eV. Each energy had a search for lower electronic states. rev-vdW-DF2's also tested for a magnet, and the other methods have spin only where it found one. In a bond or a structure the slab's atoms are marked (s) and the layer's (l), and z is from the slab's highest atom under the layer alone. Atoms count as bonded within 1.22 times the sum of their covalent radii plus 0.1 Å, and hollows of different stacking aren't told apart. Wavenumbers are with the slab held still, so by the reduced mass the stretch of a bond to one of its atoms is too low, by up to about half where that atom is much the lighter. The layer is held still too, so the stretch of a heavy atom's bond to one of its light atoms can be several times too low. The layer's copies are spectators, and whatever the equation names is added to them. Every structure has that same count, which stay whole on the slab but are arranged anew, and its energy is taken against the layer alone, as its own search arranged it, which needn't be the lowest way. What is added can squeeze the spectators into the rest of a small cell, which can cost more than on a wide face at this coverage. Only a metal atom that is added, bare or in a complex, may bond to spectators, and not if one of its ligands is their like. Any other bond to one counts as another species, and so as another step. Whether such a layer would form, or last at a process's temperature, isn't tested here. Each reactant and product is at its lowest found, in a cell of its own with the whole layer.", "the_layer_alone_in_rev-vdW-DF2": {"copies_by_their_bonds": {"C to 1 Mo; C to 2 Mo (×4)": 2, "C to 1 Mo (×4); C to 2 Mo": 2}}, "search": "The learned potential PET-MAD began 18 scans and 40 guesses with the bonds half made, tried tops in 64 further arrangements of the spectators, and refined the lowest. Another search began from a low pose of HCOOH* that DFT had relaxed, and DFT also tried pulling that apart. DFT tried only the lowest few paths, and a lower one may exist. Moves between sites, of the spectators too, are taken to be faster than the step.", "known_errors": ["Against 15 barriers of small molecules on Ru, Rh, Ir and NiAl, derived from measurements (three are those of functionals that match molecular beams, one of them RPBE), the mean absolute error was 0.41 eV (46% of the mean size) in rev-vdW-DF2, 0.50 (55%) in r²SCAN+rVV10, 0.35 (39%) in optB88-vdW and 0.16 (18%) in RPBE. On average rev-vdW-DF2 put the 7 from the gas 0.56 eV (77%) too low, the 5 splittings on the surface 0.29 eV (31%) too low and the 3 recombinations 0.28 eV (22%) too high. In rev-vdW-DF2, 29 differences between them of over 0.2 eV (0.87 on average) were 58% off, and 86% had the right sign. So rev-vdW-DF2 missed our pass mark (0.2 eV and 25%, with differences under 50% off and 85% right in sign). RPBE met it. Trends between faces are barely tested. No measured case had a halogen, a precursor or a large ligand, or was on Mo or a silicide.", "That check is of clean faces. Among spectators only two values were checked, water's binding among O on Ru and CO's barrier to burning among O on Rh (with 0.44 of a layer, against the measured 0.5), and the mean absolute error was 0.18 eV (20% of the mean size) in rev-vdW-DF2, 0.33 (37%) in r²SCAN+rVV10, 0.18 (21%) in optB88-vdW and 0.27 (30%) in RPBE. These are too few for a pass.", "A lower arrangement may exist. A fragment that is no step's reactant has seldom had such a start.", "Of 161 random states and tops on covered faces, a search twice as long from another seed found one lower by over 0.1 eV for 29 (18%), by 1.12 eV at most, and only a higher one for 25. It found one for 1 of the 2 that had none.", "In 14 random cases with no spin in the narrower cells, VASP's r²SCAN+rVV10 gave the saddles' heights over their two ends within 0.008 eV of this program's on average (1.0% of their mean size), and 0.04 eV at worst."], "outcome": "The top is a saddle that was converged on DFT's forces, with a negative curvature along its mode. DFT relaxations from its two sides gave the structures before and after it. Those could stop at 0.05 eV/Å, so either may be a shelf and no true minimum.", "top_above_the_reactants_eV": {"covered": {"rev-vdW-DF2": 0.64, "r²SCAN+rVV10": 0.67, "optB88-vdW": 0.79}, "clean": {"rev-vdW-DF2": 0.31, "r²SCAN+rVV10": 0.3, "optB88-vdW": 0.37, "RPBE": 0.45}}, "top_above_the_free_molecule_eV": {"covered": {"rev-vdW-DF2": -0.99, "r²SCAN+rVV10": -1.28, "optB88-vdW": -0.95, "RPBE": 0.15, "range": "1.43 eV, 170% of their mean size (0.33 eV without RPBE)", "signs": "differ, but only by RPBE's"}, "clean": {"rev-vdW-DF2": -1.45, "r²SCAN+rVV10": -1.75, "optB88-vdW": -1.39, "RPBE": -0.62}}, "top_above_the_products_eV": {"covered": {"rev-vdW-DF2": 0.97, "r²SCAN+rVV10": 1.03, "optB88-vdW": 1.0, "RPBE": 0.98, "range": "0.06 eV, 6% of their mean size (0.06 eV without RPBE)"}, "clean": {"rev-vdW-DF2": 0.91, "r²SCAN+rVV10": 0.98, "optB88-vdW": 0.95, "RPBE": 0.98}}, "reaction_energy_eV": {"covered": {"rev-vdW-DF2": -0.33, "r²SCAN+rVV10": -0.36, "optB88-vdW": -0.21, "signs": "agree"}, "clean": {"rev-vdW-DF2": -0.6, "r²SCAN+rVV10": -0.69, "optB88-vdW": -0.58, "RPBE": -0.54}}, "rise_of_the_top_from_the_clean_face_eV": {"rev-vdW-DF2": 0.46, "r²SCAN+rVV10": 0.47, "optB88-vdW": 0.45, "RPBE": 0.77, "range": "0.32 eV, 60% of their mean size (0.02 eV without RPBE)", "signs": "agree"}, "rates": {"about": "By transition-state theory, at kT/h over the highest in free energy of the top and the two sides, with no tunnelling, diffusion or count of equivalent paths. Where two fragments meet, a constant is per site, and is to be multiplied by both coverages. The adsorbate's atoms vibrate harmonically on a rigid slab, with imaginary modes and those under 50 cm⁻¹ raised to that, which understates the entropy of what is loosely bound. They leave out the layer's own vibrations and the entropy of its arrangements.", "°C": [200, 300, 400], "forward": {"rev-vdW-DF2_zero_point_change_to_the_top_eV": -0.09, "rev-vdW-DF2_prefactor_over_the_top_at_300_°C_per_s": "8.0e+12", "log10_rate_constant_per_s": {"rev-vdW-DF2": [7.0, 8.1, 8.8], "r²SCAN+rVV10": [6.7, 7.8, 8.6], "optB88-vdW": [5.4, 6.8, 7.7], "RPBE": [7.9, 8.8, 9.4], "range": [2.5, 2.0, 1.7], "range_without_RPBE": [1.6, 1.3, 1.1]}}, "backward": {"rev-vdW-DF2_zero_point_change_to_the_top_eV": -0.02, "rev-vdW-DF2_prefactor_over_the_top_at_300_°C_per_s": "7.3e+12", "log10_rate_constant_per_s": {"rev-vdW-DF2": [2.7, 4.5, 5.8], "r²SCAN+rVV10": [2.1, 4.0, 5.4], "optB88-vdW": [2.4, 4.2, 5.6], "RPBE": [2.7, 4.5, 5.8], "range": [0.6, 0.5, 0.4], "range_without_RPBE": [0.6, 0.5, 0.4]}}, "from_the_gas": {"about": "Of an ideal gas that is trapped at every collision, and then either leaves or takes this step, on 15 sites a nm². It assumes a free way to where the path begins, which may be a ready hole in the layer, so the real chance may be orders of magnitude lower.", "collisions_per_site_and_s_at_10_Pa": [12000.0, 11000.0, 10000.0], "log10_chance_per_collision_if_the_way_in_is_free": {"rev-vdW-DF2": [0.0, 0.0, 0.0], "r²SCAN+rVV10": [0.0, 0.0, 0.0], "optB88-vdW": [0.0, 0.0, 0.0], "RPBE": [-5.6, -5.4, -5.2], "range": [5.6, 5.4, 5.2], "range_without_RPBE": [0.0, 0.0, 0.0]}}}, "in_rev-vdW-DF2": {"apart": {"HCOOH*": "O to 2 Mo; C to 2 Mo; O to 1 Mo", "H*": "H to 3 Mo", "COOH*": "O to 2 Mo; C to 2 Mo"}, "along_the_path": {"before": {"eV_against_the_top_on_the_structures_mesh": -0.04, "parting_C2–H3_Å": 1.2, "bonded": "O to 2 Mo; C to 2 Mo; H to 1 Mo"}, "top": {"eV_against_the_top_on_the_structures_mesh": 0.0, "parting_C2–H3_Å": 1.39, "bonded": "O to 2 Mo; C to 2 Mo; H to 1 Mo"}, "after": {"eV_against_the_top_on_the_structures_mesh": -0.88, "parting_C2–H3_Å": 2.7, "bonded": "O to 2 Mo; C to 2 Mo; H to 3 Mo"}}, "at_the_top": {"bonds_to_the_slab_Å": {"O1–Mo(s)": [2.22, 2.23], "C2–Mo(s)": [2.13, 2.42], "H3–Mo(s)": [1.83]}, "own_bonds_Å": {"O1–C2": 1.34, "C2–H3": 1.39, "C2–O4": 1.38, "O4–H5": 0.98}, "bader_charge_e": -0.94, "bader_charges_e": {"O1": -1.12, "C2": 0.8, "H3": -0.1, "O4": -1.07, "H5": 0.55}, "work_function_eV": {"the_layer_alone": 3.46, "with_it": 3.59}, "wavenumbers_cm-1": "513i 139 175 260 303 354 520 564 676 761 997 1101 1267 1686 3547", "to_the_nearest_spectators_Å": ["H3–H(l) 1.98", "H5–H(l) 2.17", "O4–H(l) 2.32"], "structure_Å": "O1 0.00 0.00 1.44; C2 0.12 -1.28 1.04; H3 1.41 -1.52 0.58; O4 -0.07 -2.15 2.10; H5 0.01 -3.04 1.70; Mo(s) -1.51 0.02 -0.19; Mo(s) 1.01 1.26 -0.10; Mo(s) 0.52 -1.64 -1.02; H(l) 2.36 -0.51 1.99; H(l) 1.35 -4.69 2.09; H(l) -2.34 -2.43 2.46"}}, "notes": ["Some of the clean face's values are from a cell of another width."], "doubts": ["The barrier to getting through the layer from the gas has no estimate here, and may be what limits this step."], "run_times": ["a search for a fragment's layers with the learned potential PET-MAD (189 atoms): 6,942 s on 16 vCPUs (AMD EPYC).", "anneals by molecular dynamics, and relaxations with a learned potential, and not DFT (139 atoms): 116 s on one shared H100.", "relaxations with a learned potential, and not DFT (139 atoms): 2 s on one shared H100.", "rev-vdW-DF2 relaxation of a slab in our DFT code, 4 runs (139 atoms): 289 to 945 s each on 16 vCPUs (AMD EPYC).", "rev-vdW-DF2 single point on a slab in our DFT code, with a search for lower electronic states, 4 runs (139 to 144 atoms): 64 to 718 s each on 16 vCPUs (AMD EPYC).", "a search for a fragment's poses with the learned potential PET-MAD (104 atoms): 499 s on 16 vCPUs (Intel Xeon).", "a search for a step's saddles with the learned potential PET-MAD, 3 runs (104 to 144 atoms): 1,055 to 2,918 s each on 16 vCPUs (AMD EPYC, Intel Xeon).", "a search for a fragment's poses among spectators with the learned potential PET-MAD (144 atoms): 600 s on 16 vCPUs (Intel Xeon).", "rev-vdW-DF2 search for a saddle and its ends in our DFT code, with the learned potential PET-MAD choosing the steps, 3 runs (144 atoms): 3,303 to 5,402 s each on 16 vCPUs (Intel Xeon).", "r²SCAN+rVV10 single point on a slab in our DFT code, with a search for lower electronic states, 2 runs (139 to 144 atoms): 186 to 346 s each on 16 vCPUs (AMD EPYC).", "optB88-vdW single point on a slab in our DFT code, with a search for lower electronic states, 2 runs (139 to 144 atoms): 95 to 148 s each on 16 vCPUs (Intel Xeon).", "RPBE single point on a slab in our DFT code, with a search for lower electronic states, 2 runs (139 to 144 atoms): 55 to 71 s each on 16 vCPUs (AMD EPYC).", "rev-vdW-DF2 force constants of an adsorbate by finite differences in our DFT code (144 atoms): 1,333 s on 16 vCPUs (AMD EPYC)."]}